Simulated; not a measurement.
{"formula": "Mg2AgAuGa", "space_group": "P2_1/m", "property": "optical response and colour of a metal", "method": {"name": "r²SCAN", "program": "dft", "known_error": "In our tests on 21 metals, its reflectance near 633 nm missed the measured one by 4 percentage points in the median, but by 19 to 28 in copper, TiN and AuAl₂, and in an earlier test by 38 in VN."}, "notes": ["The spectrum is that of independent particles, without local fields or spin–orbit coupling. The free electrons' damping isn't calculated, but taken as 0.1 eV. The transitions between bands are smeared by 0.1 eV, and their lifetimes, which would smooth peaks and dips, are left out.", "A reflectance is a flat surface's at normal incidence, and the colour is that of its mirror reflection in daylight. They and ε are means over polarisations. The film is free-standing and has that mean ε, and the sunlight is AM1.5G. The sphere is far smaller than the wavelength, and a value for a range is a mean over photon energy. The dip is the lowest clear local minimum from 390 to 750 nm, and its place is only rough.", "r²SCAN puts the filled d bands of Ag and Au too high, so any transitions from them begin too low, in a true metal by some tenths of an eV.", "The lowest plasmon is taken as the first energy at which ε₁ rises through zero with an ε₂ under 2, or under 5 if that zero is sharp. The strongest peak of energy loss can lie far higher. Over 8 eV ε₁ often grazes zero, so the plasmon can be many eV wide, and another zero could have counted. Its energy hasn't been tested against measurement."], "values": {"unscreened_plasma_energy_of_free_electrons_eV": 5.68, "least_unscreened_plasma_energy_over_polarisations_eV": 4.52, "polarisation_of_plasmon_and_onset": "in the direction in which the crystal conducts best", "lowest_plasmon_eV": 10.86, "interband_onset_eV": null, "reflectance_percent": {"450 nm": 65, "550 nm": 62, "633 nm": 68, "650 nm": 70}, "permittivity_at_633_nm": {"ε1": -13, "ε2": 16}, "dip_in_reflectance": {"wavelength_nm": 550, "reflectance_percent": 62}, "interband_ε2": {"0.5 eV": 110, "0.75 eV": 67, "1 eV": 48, "1.25 eV": 33, "1.5 eV": 25, "2 eV": 15, "3 eV": 12, "5 eV": 3.0}, "plasmonic_quality_−ε1/ε2_at_633_nm": 0.82, "colour_CIELAB": {"L*": 84, "a*": 3, "b*": -1, "C*": 3}, "sunlight_absorbed_by_an_opaque_piece_percent": 27, "daylight_through_a_10_nm_film_percent": 24, "width_of_hyperbolic_range_eV": 0.0, "absorption_of_a_small_sphere_in_water_um2_per_um3": {"400 to 700 nm": 14, "700 to 1350 nm": 3.3}, "mean_interband_ε2_from_800_to_2500_nm": 52}, "structure": {"cell": {"a": 5.955, "b": 4.365, "c": 7.518, "beta": 111.21}, "sites": [["Mg", "2e", 0.0278, 0.25, 0.1956], ["Mg", "2e", 0.6088, 0.25, 0.4162], ["Ag", "2e", 0.1025, 0.25, 0.6151], ["Au", "2e", 0.653, 0.25, 0.8044], ["Ga", "2e", 0.3385, 0.25, 0.9829]], "relaxed_in": "r²SCAN", "starting_structure": "a calculated one from the Alexandria database"}, "ground_state": {"method": "r²SCAN", "program": "dft", "energy_above_hull_meV_per_atom": 41, "magnetic_order": "none"}, "notes_on_the_results": {"notes": ["The free electrons' plasma energy is 5.68 eV (6.6 along b, 5.8 at 29° from a and 4.5 at 50° from c). The plasmon is given for light polarised in the direction in which the crystal conducts best. With the transitions between bands, the lowest plasmon lies at 10.86 eV, where that polarisation's ε₁ rises through zero and ε₂, with the free electrons' part, is 1.3.", "For light polarised in the direction in which the crystal conducts best, the ε₂ of the transitions between bands is already over 1 at 0.3 eV, the lowest energy that is looked at, so no onset is given. A clear window, in which it stays under 1 just above the plasmon, is looked for only where the plasmon lies under 5 eV.", "At 633 nm, by axis, ε is −20 + 16i at 12° from a, −13 + 16i along b and −6.4 + 15i at 33° from c. Depending on the polarisation, the reflectance runs from 59 to 77%, a contrast of 18 points.", "The absorption of a small sphere of it in water has no strong, clear peak between 0.5 and 5 eV, but rises to 172 μm² per μm³ by 5 eV. The sphere's plasmon needs ε₁ near −3.5 and a small ε₂."]}, "run_times": {"this_property": ["r²SCAN single point with independent-particle optics (10 atoms, 324 k-points, 128 bands, k·p interpolation between the k-points): 2.7 min on 4 vCPUs (AMD EPYC)."]}}